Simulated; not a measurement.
{"formula": "Cu7Ag", "space_group": "P4/mmm", "property": "optical response and colour of a metal", "method": {"name": "r²SCAN", "program": "dft", "known_error": "In our tests on 21 metals, its reflectance near 633 nm missed the measured one by 4 percentage points in the median, but by 19 to 28 in copper, TiN and AuAl₂, and in an earlier test by 38 in VN."}, "notes": ["The spectrum is that of independent particles, without local fields or spin–orbit coupling. The free electrons' damping isn't calculated, but taken as 0.1 eV. The transitions between bands are smeared by 0.1 eV, and their lifetimes, which would smooth peaks and dips, are left out.", "A reflectance is a flat surface's at normal incidence, and the colour is that of its mirror reflection in daylight. They and ε are means over polarisations. The film is free-standing and has that mean ε, and the sunlight is AM1.5G. The sphere is far smaller than the wavelength, and a value for a range is a mean over photon energy.", "r²SCAN puts the filled d bands of Cu too high, so any transitions from them begin too low, in a true metal by some tenths of an eV.", "The lowest plasmon is taken as the first energy at which ε₁ rises through zero with an ε₂ under 2, or under 5 if that zero is sharp."], "structure": {"cell": {"a": 3.662, "c": 7.274}, "sites": [["Cu", "1a", 0, 0, 0], ["Cu", "1b", 0, 0, 0.5], ["Cu", "1c", 0.5, 0.5, 0], ["Cu", "4i", 0, 0.5, 0.2372], ["Ag", "1d", 0.5, 0.5, 0.5]], "relaxed_in": "r²SCAN", "starting_structure": "a calculated one from the Open Quantum Materials Database"}, "values": {"unscreened_plasma_energy_of_free_electrons_eV": 8.66, "least_unscreened_plasma_energy_over_polarisations_eV": 8.5, "polarisation_of_plasmon_and_onset": "none, as they are those of the mean ε", "lowest_plasmon_eV": null, "interband_onset_eV": null, "reflectance_percent": {"450 nm": 57, "550 nm": 67, "633 nm": 72, "650 nm": 74}, "permittivity_at_633_nm": {"ε1": -10, "ε2": 7.7}, "interband_ε2": {"0.5 eV": 13, "0.75 eV": 3.3, "1 eV": 1.3, "1.25 eV": 0.6, "1.5 eV": 0.35, "2 eV": 7.0, "3 eV": 6.4, "5 eV": 6.3}, "plasmonic_quality_−ε1/ε2_at_633_nm": 1.3, "colour_CIELAB": {"L*": 85, "a*": 1, "b*": 9, "C*": 9}, "sunlight_absorbed_by_an_opaque_piece_percent": 19, "daylight_through_a_10_nm_film_percent": 41, "width_of_hyperbolic_range_eV": 0.0, "absorption_of_a_small_sphere_in_water_um2_per_um3": {"400 to 700 nm": 29, "700 to 1350 nm": 1.0}, "mean_interband_ε2_from_800_to_2500_nm": 2.4}, "ground_state": {"method": "r²SCAN", "program": "dft", "energy_above_hull_meV_per_atom": 57, "magnetic_order": "none"}, "notes_on_the_results": {"notes": ["The DFT code found the electrons' ground state again for the spectrum, with its own PAW datasets, at the structure that an earlier build had relaxed. The spectrum's ε₁ includes, at each photon energy, the part from the empty bands above those that are summed, and from the atoms' cores where their datasets allow that.", "The free electrons' plasma energy is 8.66 eV (8.7 across c and 8.5 along c). The mean ε₁ first rises through zero at 9.30 eV, but with an ε₂ of 2.0 that is too damped to count as a plasmon. With such a loss a zero counts only if its width is under a fifth of its energy, and this one's width is more than that energy. The mean ε has no plasmon up to 22 eV.", "Up to 8 eV, the mean ε₂ of the transitions between bands has local peaks of 7.4 at 2.2 eV and 6.7 at 4.7 eV. It is already over 1 at 0.3 eV, the lowest energy that is looked at, so no onset is given. But it falls under 1 higher up. Counting only energies below 5 eV, it stays there longest from 1.08 eV, and that stretch ends at 1.66 eV.", "Between 0.5 and 5 eV, a small sphere of it in water absorbs with its most prominent peak at 3.92 eV, where its cross-section for each volume is 70 μm² per μm³ and ε is −1.7 + 5.2i. The sphere's plasmon needs ε₁ near −3.5 and a small ε₂.", "The remaining notes are on the crystal's structure and ground state.", "Another structure of this formula, one from OQMD in space group Pmmm, lies 6 meV per atom below the crystal."]}, "run_times": {"this_property": ["r²SCAN single point with independent-particle optics (8 atoms, 576 k-points, 32 empty bands, k·p interpolation between the k-points): 21 s on 16 vCPUs (Intel Xeon)."]}}